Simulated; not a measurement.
{"formula": "BaLaPd4", "space_group": "F-43m", "property": "relaxed structure and formation energy", "method": {"name": "r²SCAN", "program": "dft", "known_error": "On alloys and other crystals with few anions or none in our tests, it missed measured formation enthalpies by 0.05 eV per atom and volumes by 1.5% on average. Its competing phases and elements may have used any of our builds. Put on one zero, their energies agreed within 0.13 meV per atom in nine of ten, but about one magnetic run in fifty ended in another state."}, "notes": ["A learned potential took the relaxation's first steps, and DFT finished it. No distortion of lower symmetry was looked for, except any that an order of spins or orbitals brings, so the crystal may be unstable against one.", "The hull is built from a list of measured and predicted phases of these elements, in the same method. Most of those were relaxed by a learned potential and then loosely by DFT, which in a few left the potential's cell as it was.", "In our tests the cohesive energies of 22 transition metals missed by 0.4 eV per atom on average, and a compound carries its elements' errors in proportion.", "The states at the Fermi level are averaged over about 0.1 eV.", "Our list of phases has no other structure of this formula, so none was compared."], "values": {"formation_energy_eV_per_atom": -0.69, "energy_above_hull_meV_per_atom": 63, "cohesive_energy_eV_per_atom": 4.42, "band_gap_eV": 0.0, "states_at_fermi_level_per_eV_per_atom": 0.63, "unenhanced_sommerfeld_coefficient_mJ_per_K2_per_mol_of_atoms": 1.48, "density_g_per_cm3": 9.43, "volume_Å3_per_atom": 20.6, "magnetic_order": "none", "dimensions_of_bonding": 3, "is_polar": false, "nearest_neighbours_Å": {"Pd–Pd": 2.79, "Ba–Pd": 3.28, "La–Pd": 3.28}, "neighbours": {"Ba": "12 Pd at 3.28 Å and 4 La at 3.42 Å", "La": "12 Pd at 3.28 Å and 4 Ba at 3.42 Å", "Pd": "6 Pd (3 at 2.79 and 3 at 2.80 Å), 3 La at 3.28 Å and 3 Ba at 3.28 Å [icosahedron]"}, "lowest_mixture_of_other_formulas": [{"formula": "BaPd2", "space_group": "Fd-3m", "share_of_atoms": 0.5, "formation_energy_eV_per_atom": -0.648, "structure_is_from": "the Materials Project"}, {"formula": "La3Pd5", "space_group": "Fdd2", "share_of_atoms": 0.333, "formation_energy_eV_per_atom": -0.879, "structure_is_by_analogy": true}, {"formula": "LaPd3", "space_group": "Pm-3m", "share_of_atoms": 0.167, "formation_energy_eV_per_atom": -0.82, "structure_is_from": "the Materials Project"}], "energy_above_that_mixture_meV_per_atom": 63}, "structure": {"cell": {"a": 7.907}, "sites": [["Ba", "4a", 0, 0, 0], ["La", "4c", 0.25, 0.25, 0.25], ["Pd", "16e", 0.6246, 0.6246, 0.6246]], "relaxed_in": "r²SCAN", "before_relaxation": {"source": "a calculated one from the Alexandria database", "space_group": "F-43m", "cell": {"a": 7.986}, "sites": [["Ba", "4a", 0, 0, 0], ["La", "4c", 0.25, 0.25, 0.25], ["Pd", "16e", 0.6245, 0.6245, 0.6245]]}}, "notes_on_the_results": {"notes": ["The formation energy is relative to bcc Ba, double hcp La and fcc Pd (ferromagnetic in r²SCAN, unlike the real metal; the moments lower that metal by about 10 meV per Pd atom).", "No lower state came from starting with parallel or opposed spins."]}, "run_times": {"relaxation_and_ground_state": ["The learned potential PET-MAD, first guess at the structure, which DFT may not use (6 atoms): 10 s on 4 vCPUs (AMD EPYC).", "r²SCAN single point, 9 runs: from 5 s (6 atoms, 4×4×4 k-mesh, spin-polarised) to 28 s (12 atoms, 216 k-points, spin-polarised, light settings) on 4 vCPUs (AMD EPYC), summing to 92 s.", "r²SCAN single point (12 atoms, 256 k-points, spin-polarised, light settings): 11 s on 16 vCPUs (AMD EPYC).", "r²SCAN relaxation (6 atoms, 7×7×7 k-mesh, 5 steps): 9 s on 4 vCPUs (AMD EPYC).", "r²SCAN single point with band energies (6 atoms, 7×7×7 k-mesh, bands at 72 k-points): 8 s on 4 vCPUs (AMD EPYC).", "Together these used 11 vCPU-minutes."]}}